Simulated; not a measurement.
{"formula": "Hf3O3N2", "space_group": "Cm", "property": "electric field gradients and quadrupole couplings", "method": {"name": "r²SCAN", "program": "dft", "known_error": "In our tests on 74 crystals, 83 quadrupole couplings of various elements lay typically 10% from the measured ones, and within 25% four times in five, though small ones can be far off."}, "notes": ["The gradients are for atoms at rest. Vzz is the tensor's principal value of largest size. A coupling is the size of eQVzz/h, for the isotope's tabulated quadrupole moment Q (Stone, IAEA, INDC(NDS)-0833, 2021). A site's number counts its element's sites in the structure's order.", "Spin–orbit coupling is left out, which can move the gradients at and beside Hf. In our tests it moved some heavy elements' by next to nothing, and Bi's in Bi₂Se₃ by over half.", "The remaining notes are on the crystal's structure and ground state.", "The gap in r²SCAN is typically 20 to 30% too narrow, by our tests."], "caution": "Some of these results are doubtful; see the notes after them.", "structure": {"cell": {"a": 10.568, "b": 3.988, "c": 10.609, "beta": 90.64}, "sites": [["Hf", "2a", 0, 0, 0], ["Hf", "2a", 0.0063, 0, 0.3844], ["Hf", "2a", 0.055, 0, 0.6908], ["Hf", "2a", 0.6798, 0, 0.1912], ["Hf", "2a", 0.7188, 0, 0.4992], ["Hf", "2a", 0.7263, 0, 0.8844], ["O", "2a", 0.1095, 0, 0.1823], ["O", "2a", 0.5532, 0, 0.0202], ["O", "2a", 0.6149, 0, 0.6883], ["O", "2a", 0.8179, 0, 0.3276], ["O", "2a", 0.9054, 0, 0.8198], ["O", "2a", 0.9073, 0, 0.5551], ["N", "2a", 0.1588, 0, 0.8652], ["N", "2a", 0.1623, 0, 0.5205], ["N", "2a", 0.5637, 0, 0.3606], ["N", "2a", 0.8168, 0, 0.0552]], "relaxed_in": "r²SCAN", "starting_structure": "a calculated one from the Alexandria database"}, "values": {"sites": {"Hf1": {"Vzz_1e21_V_per_m2": -27.5, "asymmetry": 0.55, "isotope": "177Hf", "quadrupole_coupling_size_MHz": 2238, "highest_NQR_line_MHz": 464}, "Hf2": {"Vzz_1e21_V_per_m2": 28.2, "asymmetry": 0.38, "isotope": "177Hf", "quadrupole_coupling_size_MHz": 2301, "highest_NQR_line_MHz": 486}, "Hf3": {"Vzz_1e21_V_per_m2": -25.6, "asymmetry": 0.39, "isotope": "177Hf", "quadrupole_coupling_size_MHz": 2089, "highest_NQR_line_MHz": 441}, "Hf4": {"Vzz_1e21_V_per_m2": -34.3, "asymmetry": 0.4, "isotope": "177Hf", "quadrupole_coupling_size_MHz": 2795, "highest_NQR_line_MHz": 589}, "Hf5": {"Vzz_1e21_V_per_m2": 23.4, "asymmetry": 0.49, "isotope": "177Hf", "quadrupole_coupling_size_MHz": 1907, "highest_NQR_line_MHz": 399}, "Hf6": {"Vzz_1e21_V_per_m2": 17.4, "asymmetry": 0.74, "isotope": "177Hf", "quadrupole_coupling_size_MHz": 1414, "highest_NQR_line_MHz": 285}, "O1": {"Vzz_1e21_V_per_m2": -0.7, "asymmetry": 0.19, "isotope": "17O", "quadrupole_coupling_size_MHz": 0.435, "highest_NQR_line_MHz": 0.13}, "O2": {"Vzz_1e21_V_per_m2": -0.7, "asymmetry": 0.04, "isotope": "17O", "quadrupole_coupling_size_MHz": 0.433, "highest_NQR_line_MHz": 0.13}, "O3": {"Vzz_1e21_V_per_m2": 0.27, "asymmetry": 0.09, "isotope": "17O", "quadrupole_coupling_size_MHz": 0.168, "highest_NQR_line_MHz": 0.05}, "O4": {"Vzz_1e21_V_per_m2": -1.18, "asymmetry": 0.46, "isotope": "17O", "quadrupole_coupling_size_MHz": 0.731, "highest_NQR_line_MHz": 0.211}, "O5": {"Vzz_1e21_V_per_m2": -0.96, "asymmetry": 0.62, "isotope": "17O", "quadrupole_coupling_size_MHz": 0.592, "highest_NQR_line_MHz": 0.167}, "O6": {"Vzz_1e21_V_per_m2": -0.73, "asymmetry": 0.15, "isotope": "17O", "quadrupole_coupling_size_MHz": 0.449, "highest_NQR_line_MHz": 0.134}, "N1": {"Vzz_1e21_V_per_m2": -1.03, "asymmetry": 0.95, "Vzz_axis": "towards a neighbouring Hf", "isotope": "14N", "quadrupole_coupling_size_MHz": 0.511, "highest_NQR_line_MHz": 0.505}, "N2": {"Vzz_1e21_V_per_m2": 0.86, "asymmetry": 0.27, "Vzz_axis": "towards a neighbouring Hf", "isotope": "14N", "quadrupole_coupling_size_MHz": 0.424, "highest_NQR_line_MHz": 0.346}, "N3": {"Vzz_1e21_V_per_m2": 0.85, "asymmetry": 0.15, "Vzz_axis": "at 79° to its shortest bond (to Hf)", "isotope": "14N", "quadrupole_coupling_size_MHz": 0.422, "highest_NQR_line_MHz": 0.332}, "N4": {"Vzz_1e21_V_per_m2": 2.72, "asymmetry": 0.32, "Vzz_axis": "along b", "isotope": "14N", "quadrupole_coupling_size_MHz": 1.35, "highest_NQR_line_MHz": 1.12}}}, "ground_state": {"method": "r²SCAN", "program": "dft", "energy_above_hull_meV_per_atom": 58, "magnetic_order": "none"}, "notes_on_the_results": {"notes": ["By Löwdin's projections, N1's p orbital along the axis of Vzz holds 1.48 electrons, and the two across it 1.44 each on average; N2's p orbital along the axis of Vzz holds 1.44 electrons, and the two across it 1.45 each on average; N4's p orbital along the axis of Vzz holds 1.39 electrons, and the two across it 1.44 each on average. These counts move charge from anions to cations, so they compare only between sites with like neighbours, and to about 0.03 electron. In our tests an imbalance of under 0.2 electron followed the gradient poorly.", "Where the asymmetry is near 1, Vzz's sign and axis say little.", "The remaining notes are on the crystal's structure and ground state.", "The crystal lies 58 meV per atom above another structure of this formula, one from our own calculations in space group Cmc2_1."]}, "run_times": {"this_property": ["r²SCAN single point with electric field gradients (16 atoms, 180 k-points): 18 s on 16 vCPUs (AMD EPYC).", "r²SCAN single point (16 atoms, 180 k-points): 26 s on 16 vCPUs (AMD EPYC).", "Together these used 12 vCPU-minutes."]}}